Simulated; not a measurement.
{"formula": "Fr2NaLaBr6", "space_group": "Fm-3m", "property": "refractive index and optical absorption", "method": {"name": "r²SCAN+rVV10 by independent particles, moved to HSE06's gap, without excitons, local fields, phonons or spin–orbit coupling", "program": "dft", "known_error": "In our tests on 54 crystals with direct gaps over 1.2 eV, it missed the refractive index measured below the gap by 3% on average, while Abbe numbers were about a quarter too high, and absorption near the edge was often only half the measured."}, "notes": ["r²SCAN+rVV10 misplaces the f levels of La, so the transitions from or to them are unreliable.", "The onsets rest on HSE06's gap, which is too narrow in such halides, and leave out excitons, which lower a real edge and so take back part of that error. In our tests on five, that gap lay from 1.5 eV under the measured edge of absorption to 0.3 above it.", "The remaining notes are on the crystal's structure and ground state.", "Nearly all the compounds of Fr from which the hull is built are copies of like elements' compounds, so a missing competing phase is likelier than usual.", "The gap of a halide in r²SCAN+rVV10 is typically 25 to 35% too narrow, by our tests.", "With spin–orbit coupling a gap in r²SCAN+rVV10 is usually too narrow, so it needn't be nearer the real one than the gap without."], "caution": "Some of these results are doubtful; see the notes after them.", "values": {"refractive_index_at_long_wavelengths": 1.75, "electronic_permittivity": 3.08, "refractive_index_at_589_nm": 1.79, "abbe_number": 34, "onset_of_direct_absorption_at_1_per_μm_eV": 5.54, "onset_above_band_gap_eV": 0.08, "onset_of_direct_absorption_at_10_per_μm_eV": 5.65, "direct_absorption_at_589_nm_per_μm": 0, "efficiency_of_an_ideal_solar_cell_0.5_μm_thick_by_direct_absorption_percent": 0.0}, "structure": {"cell": {"a": 11.5}, "sites": [["Fr", "8c", 0.25, 0.25, 0.25], ["Na", "4a", 0, 0, 0], ["La", "4b", 0.5, 0.5, 0.5], ["Br", "24e", 0.2474, 0, 0]], "relaxed_in": "r²SCAN+rVV10", "starting_structure": "a guess, made by putting other elements into another crystal's structure, with its cell estimated from like compounds, by learned potentials and a fit to DFT's volumes"}, "ground_state": {"method": "r²SCAN+rVV10", "program": "dft", "energy_above_hull_meV_per_atom": 4, "magnetic_order": "none"}, "notes_on_the_results": {"notes": ["Every transition is moved up by 0.88 eV, which makes the least direct gap 5.46 eV, as in HSE06. That is also its band gap.", "The transition across r²SCAN+rVV10's least direct gap, at Γ, is forbidden or nearly so: its Kane energy 2|p|²/m is under 0.01 eV. The first transition at that point whose mean Kane energy is 1 eV or more lies 0.18 eV higher.", "Up to 12 eV, the mean ε₂, smoothed by 0.1 eV, has peaks of 4.7 at 6.4 eV and 5.4 at 8.9 eV.", "Spin–orbit coupling, which is left out, narrows the least direct gap by 0.11 eV, and may move the onsets by as much."]}, "run_times": {"this_property": ["HSE06 single point with band energies (10 atoms, 16 k-points, bands at 2 k-points): 14 s on 16 vCPUs (Intel Xeon).", "r²SCAN+rVV10 single point with independent-particle optics, 2 runs (10 atoms, 4×4×4 k-mesh): 25 s (1 k-point for the optics, 47 empty bands) and 99 s (77 empty bands, k·p interpolation between the k-points) on 4 vCPUs (AMD EPYC).", "Together these used 12 vCPU-minutes."]}}